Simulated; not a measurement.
{"formula": "Sc3MgN", "space_group": "C2/m", "property": "relaxed structure and formation energy", "method": {"name": "r²SCAN", "program": "dft", "known_error": "On compounds other than oxides and halides in our tests, it missed measured formation enthalpies by 0.06 eV per atom and volumes by 1.6% on average. Its competing phases and elements may have used any of our builds. Put on one zero, their energies agreed within 0.13 meV per atom in nine of ten, but about one magnetic run in fifty ended in another state."}, "notes": ["DFT took every step of the relaxation. No distortion of lower symmetry was looked for, except any that an order of spins or orbitals brings, so the crystal may be unstable against one.", "The hull is built from a list of measured and predicted phases of these elements, in the same method. Most of those were relaxed by a learned potential and then loosely by DFT, which in a few left the potential's cell as it was.", "In our tests the cohesive energies of 22 transition metals missed by 0.4 eV per atom on average, and a compound carries its elements' errors in proportion.", "The states at the Fermi level are averaged over about 0.1 eV.", "A label such as Sc1 counts that element's sites, in the structure's order.", "The formation energy is relative to hcp Sc (ferromagnetic in r²SCAN, unlike the real metal; the moments lower that metal by about 40 meV per Sc atom), hcp Mg and N₂ molecules."], "caution": "Some of these results are doubtful; see the notes after them.", "values": {"formation_energy_eV_per_atom": -0.838, "energy_above_hull_meV_per_atom": 63, "cohesive_energy_eV_per_atom": 4.55, "band_gap_eV": 0.0, "states_at_fermi_level_per_eV_per_atom": 0.75, "unenhanced_sommerfeld_coefficient_mJ_per_K2_per_mol_of_atoms": 1.77, "density_g_per_cm3": 3.03, "volume_Å3_per_atom": 19.01, "magnetic_order": "antiferromagnetic", "kind_of_order_is_decided_in_this_method": true, "net_moment_μB_per_formula_unit": 0.0, "dimensions_of_bonding": 3, "is_polar": false, "nearest_neighbours_Å": {"Sc–N": 2.21, "Sc–Mg": 3.18}, "neighbours": {"Sc1": "6 Mg (2 at 3.18, 2 at 3.22 and 2 at 3.25 Å) and 6 Sc at 3.22 to 3.40 Å [cuboctahedron]", "Sc2": "3 N (2 at 2.21 and 1 at 2.22 Å), 10 Sc at 3.06 to 3.40 Å and 2 Mg at 3.25 Å", "Sc3": "3 N (1 at 2.21 and 2 at 2.24 Å), 11 Sc at 3.05 to 3.33 Å and 1 Mg at 3.36 Å", "Mg": "9 Sc at 3.18 to 3.36 Å and 3 Mg (2 at 3.23 and 1 at 3.39 Å)", "N": "6 Sc (3 at 2.21, 1 at 2.22 and 2 at 2.24 Å) [NSc₆ octahedron, angles 86 to 94°]"}, "lowest_mixture_of_other_formulas": [{"formula": "Sc4Mg3", "space_group": "I4/mmm", "share_of_atoms": 0.467, "formation_energy_eV_per_atom": -0.036, "structure_is_from": "Alexandria"}, {"formula": "Sc6N5", "space_group": "C2/m", "share_of_atoms": 0.44, "formation_energy_eV_per_atom": -2.002, "structure_is_from": "Alexandria"}, {"formula": "Sc", "share_of_atoms": 0.093}], "energy_above_that_mixture_meV_per_atom": 60, "lower_form_from_a_second_start": {"space_group": "C2/m", "cell": {"a": 21.329, "b": 3.218, "c": 5.556, "beta": 85.39}, "sites": [["Sc", "4i", 0.0606, 0, 0.2914], ["Sc", "4i", 0.1916, 0, 0.5977], ["Sc", "4i", 0.307, 0, 0.8955], ["Mg", "4i", 0.4347, 0, 0.2092], ["N", "4i", 0.2519, 0, 0.2512]]}}, "structure": {"cell": {"a": 21.232, "b": 3.231, "c": 5.552, "beta": 93.24}, "sites": [["Sc", "4i", 0.061, 0, 0.1856], ["Sc", "4i", 0.1918, 0, 0.5677], ["Sc", "4i", 0.3066, 0, 0.9263], ["Mg", "4i", 0.4353, 0, 0.3065], ["N", "4i", 0.2518, 0, 0.2532]], "relaxed_in": "r²SCAN", "before_relaxation": {"source": "a calculated one from the Alexandria database", "space_group": "C2/m", "cell": {"a": 21.273, "b": 3.233, "c": 5.569, "beta": 93.08}, "sites": [["Sc", "4i", 0.0604, 0, 0.1937], ["Sc", "4i", 0.1916, 0, 0.5673], ["Sc", "4i", 0.3069, 0, 0.9252], ["Mg", "4i", 0.4346, 0, 0.2997], ["N", "4i", 0.252, 0, 0.2529]]}}, "notes_on_the_results": {"notes": ["Through their 3 N, Sc2 and Sc3 each share edges with 3 Sc, and corners with 9 Sc (Sc–N–Sc 91 to 179°). That count leaves out Mg.", "Started from a learned potential's guess instead, DFT relaxes the crystal into another form, with space group C2/m and 19.01 Å³ per atom, which is 3 meV per atom lower. That form is antiferromagnetic, with moments of up to 0.47 μB within atomic spheres.", "Neighbours in that form: Sc1 has 6 Mg (2 at 3.20, 2 at 3.21 and 2 at 3.22 Å) and 6 Sc at 3.22 to 3.39 Å [anticuboctahedron]. Sc2 has 3 N (2 at 2.22 and 1 at 2.23 Å), 10 Sc at 3.07 to 3.39 Å and 2 Mg at 3.24 Å. Sc3 has 3 N (1 at 2.22 and 2 at 2.24 Å), 11 Sc at 3.06 to 3.34 Å and 1 Mg at 3.35 Å. Mg has 9 Sc at 3.20 to 3.35 Å and 3 Mg (2 at 3.22 and 1 at 3.48 Å). N has 6 Sc (3 at 2.22, 1 at 2.23 and 2 at 2.24 Å) [NSc₆ octahedron, angles 87 to 94°].", "The other values and the later notes are of the crystal, and not of that form.", "The crystal lies 63 meV per atom above another structure of this formula, one from Alexandria in space group Pm-3m. That structure has a formation energy of −0.901 eV per atom and 18.4 Å³ per atom, and is listed with 5 atoms in its primitive cell. On its own mesh of k-points, that structure's gap is zero in r²SCAN.", "Only some starts reach its moments, and DFT often gives such a metal moments that the real one lacks, so this one's may not be real."]}, "run_times": {"relaxation_and_ground_state": ["The learned potential PET-MAD, first guess at the structure, which DFT may not use (10 atoms): 21 s on 4 vCPUs (AMD EPYC).", "r²SCAN single point, 6 runs (10 atoms): from 12 s (225 k-points, light settings) to 25 s (49 k-points, spin-polarised) on 4 vCPUs (AMD EPYC), summing to 1.8 min.", "r²SCAN single point, 34 runs: from 10 s (10 atoms, 512 k-points) to 2.7 min (20 atoms, 144 k-points, spin-polarised, light settings) on 16 vCPUs (AMD EPYC), summing to 27 min.", "r²SCAN relaxation, 9 runs: from 12 s (10 atoms, 225 k-points, 4 steps) to 3.5 min (20 atoms, 108 k-points, spin-polarised, 4 steps) on 16 vCPUs (AMD EPYC), summing to 8.0 min.", "r²SCAN single point with band energies (20 atoms, 256 k-points, bands at 304 k-points, spin-polarised): 2.8 min on 16 vCPUs (AMD EPYC).", "Together these used 10 vCPU-hours."]}}